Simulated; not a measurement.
{"formula": "ZnSnSbAs", "space_group": "Cc", "property": "point defect", "of": {"defect": "Al on Zn's site"}, "method": {"name": "HSE06 supercell at one k-point, with the atoms held where r²SCAN+rVV10 left them after a search in PBEsol, and corrected for its size", "program": "VASP 6.6.1, with our DFT code for the band gap and the permittivities, and pydefect 0.10.1 for the correction"}, "notes": ["Charges from +1 to −1 were calculated, in a supercell of 48 atoms whose images lie 11.3 Å apart. There, at one mean-value k-point, away from Γ, VASP relaxed eleven defect structures with PBEsol, and then, with r²SCAN+rVV10, the best at each charge that the defect held. A relaxation stops, often at its first step in the second functional, once it is predicted to gain under 4 meV more in the first or 8 meV in the second, and that gain is counted. One that runs out of steps may have up to 50 meV left. The size correction (after Kumagai and Oba) uses a static permittivity of 14.4 to 17.0 by axis, from our DFT code's perturbation theory with r²SCAN. That functional gives this crystal a direct gap of only 0.19 eV, so the permittivity is a rough one, from a coarse k-mesh that avoids the points of high symmetry.", "A shallow level's depth isn't the hybrid's own, since the model takes its mass and permittivity from the study in r²SCAN.", "The remaining notes are on the crystal's structure and ground state.", "The ground state's two gaps alone don't show whether spin–orbit coupling has inverted the bands.", "With spin–orbit coupling a gap in r²SCAN+rVV10 is usually too narrow, unless the bands are inverted, so it needn't be nearer the real one than the gap without."], "caution": "Some of these results are doubtful; see the notes after them.", "values": {"host_band_gap_eV": 0.51, "stable_charges": [1, 0], "transition_levels": [{"charges": "+1/0", "above_valence_band_eV": 0.51, "below_conduction_band_eV": 0.0, "kind": "shallow donor"}]}, "structure": {"cell": {"a": 8.575, "b": 8.574, "c": 7.418, "beta": 125.18}, "sites": [["Zn", "4a", 0, 0.1393, 0], ["Sn", "4a", 0.025, 0.3851, 0.5], ["Sb", "4a", 0.1249, 0.1114, 0.7507], ["As", "4a", 0.1498, 0.3632, 0.2494]], "relaxed_in": "r²SCAN+rVV10", "starting_structure": "a calculated one from the Open Quantum Materials Database"}, "ground_state": {"method": "r²SCAN+rVV10", "program": "our DFT code", "energy_above_hull_meV_per_atom": 12, "magnetic_order": "none"}, "notes_on_the_results": {"notes": ["VASP then ran HSE06 on two of the defect's structures and on the perfect cell, with the atoms held. Those are the states that were stable in r²SCAN or might become so, and the hybrid hasn't tested any other charge. The valence-band top is the perfect cell's highest level, moved by r²SCAN's step from its k-point to the true top, and the gap of 0.5 eV is HSE06's by our DFT code. These values leave out spin–orbit coupling, which narrows the ground state's gap by 0.11 eV.", "As the Fermi level rises through the gap, the defect's charge goes from +1 to 0. (+1/0) is shallow: no deeper state of its electron was found, and a hydrogen-like model with a calculated band mass of 0.054 free-electron masses binds it by under 0.01 eV. No negative state was found to be stable in the gap.", "Counting from the valence-band top, the study from r²SCAN+rVV10's energies, in the same gap, has (+1/0) shallow, under 0.01 eV from the conduction-band bottom by a hydrogen-like model.", "At a charge of +1, it has 2 As at 2.49 Å and 2 Sb at 2.68 Å, where Zn had 2 As at 2.46 Å and 2 Sb at 2.63 Å.", "In HSE06 some of the charge is in a band at a charge of 0, so that state is left out.", "At a charge of −1 the extra electrons spread widely from each of the search's usual starting structures that settled in PBEsol, whose conduction band lies too low. So four distorted starting structures were relaxed again at a k-point where that band lies 0.32 eV higher. The lowest structure that kept those electrons localised was relaxed in r²SCAN+rVV10 at the usual k-point, but gave no such state there. A DX centre isn't ruled out.", "These further numbers aren't settled. A state at a charge of 0 isn't counted, since some of the charge is in a band. If it is counted, then by HSE06's own states, at +1 and 0, (+1/0) lies 0.59 eV inside the conduction band. The energy of so spread an electron depends on the cell. At its one k-point, the perfect crystal's lowest empty level lies 0.87 eV above the conduction-band bottom, and the electron gains up to 0.10 eV by exchange with itself.", "With so narrow a gap in r²SCAN the bands are far from parabolic, so the band mass is rough, and so is a shallow level's depth. Only the nearest neighbours are listed, so longer bonds may be left out.", "The remaining notes are on the crystal's structure and ground state.", "In r²SCAN+rVV10, a gap as narrow as this crystal's is often half the real one, or less."], "on_the_method": {"known_error": "Twenty donors' levels were 0.13 eV from measured ones on average, but the eight deeper than 0.1 eV were 0.3 off and the worst 1.2."}}, "run_times": {"this_property": ["Our DFT code, r²SCAN single point, 2 runs (8 atoms): 11 s (45 k-points) and 29 s (180 k-points) on 4 vCPUs (AMD EPYC).", "Our DFT code, r²SCAN single point with band energies (8 atoms, 5×5×5 k-mesh, bands at 194 k-points): 17 s on 16 vCPUs (AMD EPYC).", "Our DFT code, r²SCAN single point with band energies, 2 runs (8 atoms, 5×5×5 k-mesh): 19 s (bands at 5 k-points) and 26 s (bands at 20 k-points) on 4 vCPUs (AMD EPYC).", "Our DFT code, HSE06 single point with band energies, 2 runs (8 atoms, 75 k-points): 2.2 min (bands at 3 k-points) and 3.0 min (bands at 5 k-points) on 16 vCPUs (AMD EPYC).", "Our DFT code, r²SCAN single point with band energies (8 atoms, 75 k-points, bands at 4 k-points): 13 s on 4 vCPUs (AMD EPYC).", "Our DFT code, r²SCAN DFPT permittivity and Born charges with their ground state (8 atoms, 36 k-points): 1.9 min on 16 vCPUs (AMD EPYC).", "Our DFT code, r²SCAN DFPT Γ-point phonons with their ground state (8 atoms, 36 k-points): 28 s on 16 vCPUs (AMD EPYC).", "pydefect, finite-size charge corrections, 12 runs: 2 s each on 4 vCPUs (AMD EPYC), summing to 24 s.", "Its runs, timed or not, include those on the perfect crystal, and the semilocal search for the defect's structures."]}}